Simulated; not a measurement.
{"formula": "NbMn4Rh", "space_group": "F-43m", "property": "magnetic ordering temperature, exchange couplings and magnons", "method": {"name": "r²SCAN linear response, with a classical Monte Carlo", "program": "The DFT code and UppASD 6.0.2"}, "notes": ["The spins are turned slightly, with all the electrons free to relax, and the energy is mapped on E = −Σ J e·e over pairs of unit vectors, so a positive J favours parallel spins.", "The model leaves out anisotropy, which can hold a collinear order against a small gain.", "The Curie–Weiss temperature is much rougher than an ordering temperature, and can have the wrong sign where couplings compete.", "A coupling's neighbours are the number of such pairs that an atom of its first site has, on average.", "The remaining notes are on the crystal's structure and ground state.", "r²SCAN can give a metal moments that are too large, or that the real one lacks, and can choose the wrong order.", "r²SCAN's large moments on Mn made several metals' volumes over 5% too large in our tests."], "caution": "Some of these results are doubtful; see the notes after them.", "values": {"neel_temperature_K": null, "mean_field_temperature_K": null, "curie_weiss_temperature_K": -2010, "model_keeps_the_order": false, "magnon_bandwidth_meV": null, "mean_spins_with_what_they_induce_μB": {"Mn": 3.02}, "chief_couplings": [{"pair": "Mn–Mn", "distance_Å": 2.43, "neighbours": 3, "spins": "67% opposed", "J_meV": -165.1}, {"pair": "Mn–Mn", "distance_Å": 2.49, "neighbours": 1, "spins": "parallel", "J_meV": -171.9}, {"pair": "Mn–Mn", "distance_Å": 2.49, "neighbours": 2, "spins": "parallel", "J_meV": 25.0}, {"pair": "Mn–Mn", "distance_Å": 4.26, "neighbours": 8, "spins": "half opposed", "J_meV": 3.0}, {"pair": "Mn–Mn", "distance_Å": 4.26, "neighbours": 4, "spins": "opposed", "J_meV": -0.4}, {"pair": "Mn–Mn", "distance_Å": 4.92, "neighbours": 2, "spins": "parallel", "J_meV": 69.4}, {"pair": "Mn–Mn", "distance_Å": 4.92, "neighbours": 10, "spins": "80% opposed", "J_meV": 0.8}, {"pair": "Mn–Mn", "distance_Å": 5.49, "neighbours": 4, "spins": "parallel", "J_meV": -8.4}, {"pair": "Mn–Mn", "distance_Å": 5.49, "neighbours": 2, "spins": "parallel", "J_meV": 2.7}, {"pair": "Mn–Mn", "distance_Å": 7.35, "neighbours": 1, "spins": "parallel", "J_meV": -15.4}, {"pair": "Mn–Mn", "distance_Å": 7.35, "neighbours": 2, "spins": "parallel", "J_meV": -5.7}, {"pair": "Mn–Mn", "distance_Å": 7.41, "neighbours": 1, "spins": "parallel", "J_meV": -30.1}, {"pair": "Mn–Mn", "distance_Å": 7.41, "neighbours": 2, "spins": "opposed", "J_meV": -3.0}]}, "structure": {"cell": {"a": 6.956}, "sites": [["Nb", "4a", 0, 0, 0], ["Mn", "16e", 0.6236, 0.6236, 0.6236], ["Rh", "4c", 0.25, 0.25, 0.25]], "relaxed_in": "r²SCAN", "starting_structure": "a calculated one from the Alexandria database"}, "ground_state": {"method": "r²SCAN", "program": "dft", "energy_above_hull_meV_per_atom": 194, "magnetic_order": "antiferromagnetic"}, "notes_on_the_results": {"notes": ["In this calculation it is a metal. The moment on Rh (0.28 μB) counts as induced, and not as a spin. Induced moments are by Hirshfeld's partitioning.", "All of one atom's couplings add up to: Mn +51.4 meV. In such a sum each counts as positive where it favours this order. The model fades them out between 12 and 24 Å, and each sum is of the faded ones, though the chief couplings are given whole. Couplings that aren't listed change these sums markedly. Pairs that the crystal's symmetry relates have different couplings in this order, which no Heisenberg model on a rigid lattice would give. One cause may be that the order strains the cell, so that the pairs' lengths differ from those listed by up to 0.16 Å. The couplings are therefore averaged, and then add up to: Mn −55.1 meV. In the model, parallel spins lie 232 meV per spin above this order, with the structure held.", "Cooled in UppASD, the model ends in another collinear order, 210 meV per spin below this order. In that state the Mn–Mn pairs at 2.49 Å that are parallel in this order have a mean cosine of −0.33, and the Mn–Mn pairs at 4.92 Å that are opposed in this order have a mean cosine of +1.00. That is for the averaged couplings. With those that were calculated, a small turn lowers this order's energy markedly, so a canted state or another order may lie lower.", "In a classical Monte Carlo (UppASD) the cooled state orders at 581 K, against 1400 K in mean field. Since that state isn't the collinear order that was calculated, neither of its temperatures is given as a value. Couplings from small turns may not hold so far from the calculated order, so they suggest only that turning some spins would lower it.", "The response is on a k-mesh of 500 points, with a smearing of 0.1 eV.", "A metal's distant couplings converge slowly. In our test on 142 metals of up to 16 atoms, by the force theorem, a k-mesh 1.5 times as fine, with the couplings faded out by 36 Å, changed the mean-field temperature by a median 1%. It changed those stiffnesses and magnon speeds that we would give as values by a median 3%, and one in ten by over 14%, and it reversed the order's stability against small turns in 9 of the metals.", "The remaining notes are on the crystal's structure and ground state.", "In its magnetic order, a distortion strains the crystal by up to 1.6% and shifts atoms by up to 0.05 Å, which is averaged out in the structure that is given."]}, "run_times": {"this_property": ["r²SCAN single point (12 atoms, 96 k-points, spin-polarised, light settings): 10 s on 4 vCPUs (AMD EPYC).", "r²SCAN single point with exchange couplings (12 atoms, 500 k-points, spin-polarised): 38 min on 16 vCPUs (Intel Xeon).", "UppASD, classical Heisenberg Monte Carlo temperature scan with the model's ground state (8 spins and 10,960 couplings per cell, supercells of some thousands of spins): 10 min on 4 vCPUs (AMD EPYC).", "Together these used 11 vCPU-hours."]}}